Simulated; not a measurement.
{"formula": "Sc4Cr2Ga3C3", "space_group": "C2/c", "property": "orbital make-up of the electronic states", "method": {"name": "r²SCAN, with Löwdin's projections of the states", "program": "our DFT code", "known_error": "In our tests on 61 crystals, our DFT code and VASP agreed within 0.05 eV on a centre and 1 point on a share nine times in ten, but another choice of orbitals often changes a share by 10 to 60% of itself, and typically moves a centre by 0.1 eV, or by 0.3 for an early metal's d and 0.7 for a metal's p."}, "notes": ["Our DFT code projects the states on free atoms' orbitals, made orthogonal by Löwdin's method, and our own script averages over energy, so counts and shares are approximate.", "A shell's centre is the mean energy of the middle 80% of its filled states, over all its element's atoms, and its marks are the means around their 10% and 90% points. Its count includes its share of the bonds, so a formally empty shell has one too.", "Energies are from the Fermi level, and states are counted down to −17 eV. A shell may have gaps between its marks, so its centre is a mean and needn't be a level. Weight in a distant band can pull a mark far out, and the centre too.", "Densities of states are of both spins, and are converged to about 5%, except beside narrow peaks and in dips. Those at the Fermi level are averaged over about 0.1 eV, so beside a steep edge they take in its tail.", "The rest of the states lies in shells that aren't named, such as most elements' outer s, or in no orbital, as between the atoms. Most metals' empty p shells aren't projected on, so their neighbours' counts and shares take in part of that weight.", "The d shell of Sc is wide enough to take in part of the neighbours' states, so its weight in the filled states and at the Fermi level can be too high.", "The remaining notes are on the crystal's structure and ground state.", "r²SCAN puts the magnetic metals Cr, Fe and Co too low in energy beside many of their compounds, so one that has been made can seem unstable, most of all where that element is among its competing phases.", "r²SCAN can give a metal moments that are too large, or that the real one lacks, and can choose the wrong order."], "values": {"filled_shells": {"Sc 3d": {"electrons_per_atom": 1.8, "centre_eV": -2.42, "lower_mark_eV": null, "upper_mark_eV": -0.5}, "Cr 3d": {"electrons_per_atom": 5.0, "centre_eV": -2.32, "lower_mark_eV": -5.4, "upper_mark_eV": -0.5}, "Ga 4s": {"electrons_per_atom": 1.2, "centre_eV": -6.23, "lower_mark_eV": -9.1, "upper_mark_eV": -2.5}, "Ga 4p": {"electrons_per_atom": 2.3, "centre_eV": -2.7, "lower_mark_eV": null, "upper_mark_eV": -0.7}, "C 2p": {"electrons_per_atom": 3.3, "centre_eV": -3.17, "lower_mark_eV": -4.5, "upper_mark_eV": -1.5}}, "states_at_the_fermi_level_per_eV_per_atom": 0.31, "mean_states_per_eV_per_atom_in_ranges_from_the_fermi_level": {"−1.5 to 0 eV": 0.57, "−0.3 to 0 eV": 0.39, "0 to 0.3 eV": 0.31, "0 to 1.5 eV": 0.52}, "shares_at_the_fermi_level_percent": {"Cr 3d": 36, "Sc 3d": 33, "Ga 4p": 17, "C 2p": 7, "Ga 4s": 2, "the rest": 4}, "states_at_the_fermi_level_per_eV_per_atom_of_its_element": {"Sc 3d": 0.31, "Cr 3d": 0.67, "Ga 4s": 0.029, "Ga 4p": 0.21, "C 2p": 0.091}}, "structure": {"cell": {"a": 9.511, "b": 5.542, "c": 13.548, "beta": 104.1}, "sites": [["Sc", "8f", 0.1158, 0.0728, 0.0973], ["Sc", "8f", 0.2116, 0.0906, 0.403], ["Cr", "8f", 0.064, 0.4111, 0.9289], ["Ga", "4e", 0, 0.848, 0.25], ["Ga", "8f", 0.1337, 0.4495, 0.2475], ["C", "4c", 0.25, 0.25, 0], ["C", "8f", 0.0768, 0.2688, 0.5]], "relaxed_in": "r²SCAN", "starting_structure": "a calculated one from the Open Quantum Materials Database"}, "ground_state": {"method": "r²SCAN", "program": "our DFT code", "energy_above_hull_meV_per_atom": 44, "magnetic_order": "antiferromagnetic"}, "notes_on_the_results": {"notes": ["Part of Sc 3d lies far down, among the s bands, which pull its lower mark down to −7.5 eV, so that isn't given as a value.", "Part of Ga 4p lies far down, among the s bands, which pull its lower mark down to −7.2 eV, so that isn't given as a value.", "Within 1.5 eV of the Fermi level the density of states, per eV and atom and averaged over about 0.1 eV, is highest (0.87) at −1.20 eV. It stays above half of that from −1.48 to −0.48 eV. Within 1.5 eV of the Fermi level it is lowest (0.29) at +0.25 eV."]}, "run_times": {"this_property": ["Our DFT code, r²SCAN single point with density of states (48 atoms, 84 k-points, 420-point k-mesh for the density of states, spin-polarised): 7.7 min on 16 vCPUs (AMD EPYC)."]}}